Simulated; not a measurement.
{"formula": "NdPt2Ge2", "space_group": "P4/nmm", "property": "Bader charges", "method": {"name": "r²SCAN, with Bader's analysis of the density", "program": "our DFT code", "known_error": "In our tests on ten compounds of lanthanides with 4f in the core, our DFT code's charge on the lanthanide was 0.03 to 0.08 e higher than VASP's, and no other element's differed by more."}, "notes": ["Sites are numbered by element in the order of the structure's list, and are given only where an element's atoms differ by 0.05 e or more.", "A Bader charge is not an oxidation state: in a salt it's usually smaller, and in an alloy it also counts how the atoms share the space.", "Our own script averages the atoms' charges, and gives any maximum of the density on a bond between two like atoms of a non-metal or metalloid to those atoms.", "Electrons between the atoms, as in an electride, count as an atom's unless the density has a maximum there.", "The values leave out spin–orbit coupling.", "The remaining notes are on the crystal's structure and ground state.", "Nd is calculated as trivalent, with its 4f electrons held in the core, so their moment and levels are left out. Its PAW file is pslibrary's, regenerated with an added f projector that was set by agreement with VASP.", "The ground state's values with spin–orbit coupling are our DFT code's without it, plus the changes that VASP finds in r²SCAN, since our DFT code can't add it with our PAW files that hold 4f electrons in the core."], "structure": {"origin_choice": 2, "cell": {"a": 4.375, "c": 9.92}, "sites": [["Nd", "2c", 0.25, 0.25, 0.2542], ["Pt", "2a", 0.75, 0.25, 0], ["Pt", "2c", 0.25, 0.25, 0.6216], ["Ge", "2b", 0.75, 0.25, 0.5], ["Ge", "2c", 0.25, 0.25, 0.8701]], "relaxed_in": "r²SCAN", "starting_structure": "a calculated one from the Open Quantum Materials Database"}, "values": {"mean_charges_e": {"Nd": 1.68, "Pt": -1.14, "Ge": 0.3}, "charges_of_unlike_sites_e": {"Pt1": -0.94, "Pt2": -1.34}, "mean_basin_volumes_Å3": {"Nd": 19.3, "Pt": 22.6, "Ge": 15.2}}, "ground_state": {"method": "r²SCAN", "program": "our DFT code", "energy_above_hull_meV_per_atom": 11, "magnetic_order_without_4f_moments": "none"}, "notes_on_the_results": {"notes": ["The remaining notes are on the crystal's structure and ground state.", "The crystal lies 11 meV per atom above another structure of this formula, one built by analogy with a form of LaPt₂Ge₂, in space group P2_1/c."]}, "run_times": {"this_property": ["Our DFT code, r²SCAN single point with Bader charges (10 atoms, 486 k-points): 33 s on 4 vCPUs (AMD EPYC)."]}}